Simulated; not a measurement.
{"formula": "BiSbTe2S", "space_group": "R3m", "property": "Seebeck coefficient against doping and temperature", "of": {"carriers": "electrons"}, "method": {"name": "Boltzmann equation at a constant relaxation time, on r²SCAN's bands with spin–orbit coupling and without rVV10", "program": "The DFT code and BoltzTraP2 26.3.1", "known_error": "In our tests on six undoped semimetals at 300 K, it had the wrong sign in four, and missed the measured coefficients by 9 to 177 μV/K. In later tests with the DFT code on ScAs and WSi₂, whose bands overlap by over 1 eV, it had the right signs, and missed their small coefficients by up to 7 μV/K. In our tests on 18 doped crystals with gaps under 1 eV in r²SCAN, it missed 76 measured coefficients by 24 μV/K in the median, and nine in ten by under 100. Our checks add no k-points between the lines that a note describes, so a value can occasionally be off by several times what they show, above all where many bands cross near an edge, as in a supercell."}, "notes": ["The undoped values hang on the gap, and the coefficient above all on the assumption that electrons and holes have the same relaxation time.", "Each mass is that of one parabolic band with as many electrons and the same conductivity or Seebeck coefficient. Those are of the electrons alone, and count the undoped crystal's own among them.", "The values without an axis are for grains of all orientations side by side.", "While one sign of carrier conducts, the coefficient depends on how the relaxation time changes with energy, and not on its length. The second set of values has scattering in proportion to the density of states, which in doped crystals missed measurements by more, nearly always falling short, and sometimes had the wrong sign.", "Doping only moves the Fermi level in the static crystal's bands, which is crude at 10²¹ per cm³. Phonon drag and polarons are left out, and whether the crystal can be so doped or so heated isn't calculated.", "The remaining notes are on the crystal's structure and ground state.", "The ground state's two gaps alone don't show whether spin–orbit coupling has inverted the bands.", "Without spin–orbit coupling, the gap in r²SCAN+rVV10 of a compound of Pb, Bi or Po can be far wider than the real one, as it is in PbTe and Bi₂Te₃.", "With spin–orbit coupling a gap in r²SCAN+rVV10 is usually too narrow, unless the bands are inverted, so it needn't be nearer the real one than the gap without."], "caution": "Some of these results are doubtful; see the notes after them.", "structure": {"cell": {"a": 4.206, "c": 30.29}, "sites": [["Bi", "3a", 0, 0, 0], ["Sb", "3a", 0, 0, 0.2211], ["Te", "3a", 0, 0, 0.3928], ["Te", "3a", 0, 0, 0.8311], ["S", "3a", 0, 0, 0.6092]], "relaxed_in": "r²SCAN+rVV10", "starting_structure": "a calculated one, made by putting other elements into a structure from the Materials Project or the Crystallography Open Database and relaxing it with the learned potential PET-OMat"}, "values": {"net_doping_per_cm3": [1e+18, 1e+19, 1e+20, 1e+21], "seebeck_coefficient_microvolt_per_K": {"300 K": [null, -98, -47, null], "600 K": [-68, -164, -89, null], "900 K": [-20, -91, -130, null]}, "seebeck_coefficient_with_scattering_by_density_of_states_microvolt_per_K": {"300 K": [null, -16, -14, null], "600 K": [null, null, -15, null], "900 K": [-71, -66, -24, null]}, "seebeck_coefficient_by_axis_microvolt_per_K": {"a": {"300 K": [null, -100, -48, null], "600 K": [-98, -171, -89, null], "900 K": [-53, -114, -127, null]}, "c": {"300 K": [null, -67, -20, null], "600 K": [151, -65, -105, null], "900 K": [226, 136, -188, null]}}, "conductivity_over_relaxation_time_1e18_per_ohm_m_s": {"300 K": [null, 1.9, 11, null], "600 K": [0.79, 1.7, 10, null], "900 K": [2.3, 2.6, 9.4, null]}, "conductivity_over_relaxation_time_by_axis_1e18_per_ohm_m_s": {"a": {"300 K": [null, 2.6, 15, null], "600 K": [1.0, 2.4, 15, null], "900 K": [3.1, 3.6, 13, null]}, "c": {"300 K": [null, 0.38, 1.1, null], "600 K": [0.28, 0.34, 1.2, null], "900 K": [0.83, 0.73, 1.5, null]}}, "undoped_seebeck_coefficient_microvolt_per_K": {"300 K": -53, "600 K": -29, "900 K": -10}, "undoped_seebeck_coefficient_with_scattering_by_density_of_states_microvolt_per_K": {"300 K": null, "600 K": null, "900 K": -71}, "undoped_seebeck_coefficient_by_axis_microvolt_per_K": {"a": {"300 K": null, "600 K": -62, "900 K": -44}, "c": {"300 K": null, "600 K": 190, "900 K": 234}}, "undoped_conductivity_over_relaxation_time_1e18_per_ohm_m_s": {"300 K": null, "600 K": 0.74, "900 K": 2.3}, "undoped_conductivity_over_relaxation_time_by_axis_1e18_per_ohm_m_s": {"a": {"300 K": null, "600 K": 0.97, "900 K": 3.0}, "c": {"300 K": null, "600 K": 0.3, "900 K": 0.85}}, "undoped_carriers_of_each_sign_per_cm3": {"300 K": 2.6e+17, "600 K": 2.8e+18, "900 K": 1.2e+19}, "fermi_level_above_the_conduction_band_bottom_eV": {"300 K": [0.01, 0.12, 0.3, null], "600 K": [0.0, 0.08, 0.28, null], "900 K": [0.03, 0.06, 0.25, null]}, "conductivity_mass_in_electron_masses": {"300 K": [null, 0.15, 0.27, null], "600 K": [0.16, 0.18, 0.28, null], "900 K": [0.22, 0.23, 0.3, null]}, "seebeck_mass_in_electron_masses": {"300 K": [null, 0.16, 0.34, null], "600 K": [0.17, 0.2, 0.34, null], "900 K": [0.26, 0.27, 0.38, null]}, "highest_power_factor_over_relaxation_time_1e10_W_per_m_K2_s": {"300 K": null, "600 K": 11, "900 K": 25}, "doping_at_that_power_factor_per_cm3": {"300 K": null, "600 K": 4e+20, "900 K": 5e+20}, "seebeck_coefficient_at_that_power_factor_microvolt_per_K": {"300 K": null, "600 K": -62, "900 K": -90}, "with_a_coefficient_of_at_least_100_microvolt_per_K": {"highest_power_factor_over_relaxation_time_1e10_W_per_m_K2_s": {"300 K": null, "600 K": 8.1, "900 K": 20}, "doping_at_that_power_factor_per_cm3": {"300 K": null, "600 K": 7e+19, "900 K": 3e+20}, "seebeck_coefficient_at_that_power_factor_microvolt_per_K": {"300 K": null, "600 K": -100, "900 K": -100}}, "gap_of_these_bands_eV": 0.08}, "ground_state": {"method": "r²SCAN+rVV10", "program": "dft", "energy_above_hull_meV_per_atom": 5, "magnetic_order": "none"}, "notes_on_the_results": {"notes": ["The undoped crystal's own electrons and holes change the coefficient by 10 μV/K or more up to 10¹⁸ per cm³ at 300 K, up to 10¹⁹ at 600 K and up to 10¹⁹ at 900 K, and the second set's often at heavier doping and lower temperature too. Those values hang on the gap, and on giving electrons and holes the same relaxation time. r²SCAN usually makes a gap too narrow. HSE06 gives these bands a gap of 0.05 eV.", "The bands have a gap of 0.08 eV, against a gap of 0.48 eV without spin–orbit coupling. A narrow gap or an overlap can change much with the method, and these results with it.", "Within 0.3 eV of their bottom, the conduction bands have minima at a point near k = (0, 0.01, 0.07) (one valley, in one spin–orbit branch). Here k is in the reciprocal axes of the conventional cell. Valleys with a barrier of under 15 meV between them count as one. Where the coupling parts the spins, a valley that is named for a point may lie beside it. Where two bands cross, the interpolation can make the crossing look like a valley.", "The sums count the calculated bands' states within 1.2 eV of the band edges, with BoltzTraP2's limit on the Fermi function's argument (fd._FD_XMAX) set to 60. For the second set, our script finds the mean squared velocity at each energy in bins of 0.005 meV, on up to eight randomly shifted k-meshes.", "BoltzTraP2 interpolated the bands from 1,216 k-points that symmetry leaves distinct, and misses further points near the edges by about 3 meV. The crystal's lattice planes lie up to 10.1 Å apart, so each k-point near a band edge was put on a line of 16 across the zone, at right angles to those planes. As a check, the sums were repeated with lines of half as many, and with a Fourier series that is smoother from one line to the next, and on a coarser mesh of the interpolated bands, each time with other random shifts. That changes the given tables of Seebeck coefficients and conductivities by 5% or less, with a coefficient's size taken as at least 86 μV/K and at most 500. Any that it changes by over 5%, or doesn't give, is null, as is an axis's coefficient wherever its conductivity is. So is any mass or power factor that rests on one, or itself changes by over 10%, or whose best doping isn't settled.", "A Seebeck coefficient is also null where the Fermi level would lie over 0.5 eV beyond the gap, which wasn't calculated.", "The highest power factor is sought among the dopings of 10¹⁷ to 10²¹ per cm³ that give the coefficient the carriers' own sign, and leave the Fermi level within 0.5 eV of the gap. At 600 and 900 K it is still rising at one of those limits. At 600 and 900 K its coefficient is under 100 μV/K in size, so the carriers' own conduction of heat would leave a poor thermoelectric.", "The remaining notes are on the crystal's structure and ground state.", "The crystal's relaxation moved far from the starting structure."]}, "run_times": {"this_property": ["r²SCAN single point, 2 runs (5 atoms): 8 s (100 k-points) and 14 s (338 k-points) on 4 vCPUs (AMD EPYC).", "r²SCAN single point with band energies, 2 runs (5 atoms, 169 k-points): 10 s (bands at 3 k-points) and 16 s (bands at 88 k-points) on 4 vCPUs (AMD EPYC).", "r²SCAN+SOC single point with band energies, 4 runs (5 atoms, 121 k-points): from 11 s (bands at 42 k-points) to 22 s (bands at 146 k-points) on 16 vCPUs (AMD EPYC), summing to 58 s.", "r²SCAN+SOC single point with band energies, 4 runs (5 atoms, 121 k-points, bands at 238 k-points): 3.8 to 5.0 min each on 4 vCPUs (Intel Xeon), summing to 17 min.", "BoltzTraP2, band interpolation and Boltzmann transport, 4 runs (5 atoms, 10 bands): from 47 s to 1.9 min (both of those: 1,216 irreducible k-points) on 4 vCPUs (AMD EPYC), summing to 5.0 min.", "BoltzTraP2, band interpolation and search for valleys (5 atoms, 10 bands, 270 irreducible k-points): 15 s on 4 vCPUs (Intel Xeon).", "Together these used 1.8 vCPU-hours."]}}